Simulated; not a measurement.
{"formula": "In2TeS2", "space_group": "I4_1md", "property": "Pockels effect", "method": {"name": "r²SCAN perturbation theory for χ⁽²⁾, the Raman tensors and the Born charges, and r²SCAN+rVV10 finite displacements for the vibrations at Γ, in a clamped cell at 0 K and at low optical frequency", "program": "The DFT code, with our own scripts for combining those by Veithen, Gonze and Ghosez's formula", "known_error": "In our tests on ten bulk crystals with gaps over 1.5 eV in r²SCAN, a main entry was typically 16% from the measured one and 0.6 to 1.3 times it, but three or four times off against films of AlN and GaN, and other entries were rougher."}, "notes": ["r is in Voigt's notation, with x, y and z along a, b and c. Symmetry gives the entries that aren't listed, and all change sign in the inverted crystal.", "Each largest value is over all polarisations of the light and directions of the field. The field's sense, which isn't given, is the one that makes r positive, and its parts' signs follow that.", "A field E changes the refractive index n by −n³rE/2.", "The values leave out spin–orbit coupling.", "The remaining notes are on the crystal's structure and ground state.", "The gap in r²SCAN+rVV10 is typically 20 to 30% too narrow, by our tests."], "caution": "Some of these results are doubtful; see the notes after them.", "values": {"largest_r_pm_per_V": 2.11, "largest_n3r_pm_per_V": 26.0, "largest_n3r_over_the_permittivity_along_the_field_pm_per_V": 3.67, "of_the_largest_r": {"light_polarised": "along c", "field": "along c", "electrons_part_pm_per_V": 1.65, "ions_part_pm_per_V": 0.46, "clamped_permittivity_along_the_field": 7.08, "vibrations_that_give_most": [{"frequency_cm-1": 99, "part_pm_per_V": 1.58, "kinetic_energy": "60% on In and 33% on Te"}, {"frequency_cm-1": 291, "part_pm_per_V": -0.52, "kinetic_energy": "81% on S and 19% on In"}, {"frequency_cm-1": 177, "part_pm_per_V": -0.33, "kinetic_energy": "45% on In, 36% on Te and 19% on S"}]}, "r_pm_per_V": {"r33": -2.11, "r51": -0.57, "r13": 0.55}, "electrons_parts_pm_per_V": {"r33": -1.65, "r51": 0.61, "r13": 0.58}, "ions_parts_pm_per_V": {"r33": -0.46, "r51": -1.18, "r13": -0.04}, "refractive_indices_for_light_polarised": {"across c": 2.372, "along c": 2.311}}, "structure": {"cell": {"a": 7.529, "c": 10.933}, "sites": [["In", "8b", 0, 0.2285, 0], ["Te", "4a", 0, 0, 0.5844], ["S", "8b", 0, 0.2554, 0.2255]], "relaxed_in": "r²SCAN+rVV10", "starting_structure": "a calculated one, made by putting other elements into a structure from the Materials Project or the Crystallography Open Database and relaxing it with the learned potential PET-OMat"}, "ground_state": {"method": "r²SCAN+rVV10", "program": "dft", "energy_above_hull_meV_per_atom": 34, "magnetic_order": "none"}, "notes_on_the_results": {"notes": ["The electrons' response keeps r²SCAN's own gap, which is about 2.0 eV on its k-mesh, though a mesh can miss the band edges. The cell is clamped, as above its acoustic resonances, so the part that a piezoelectric strain adds is left out.", "The product n³r is largest for about the same light and field as r.", "The ratio of n³r to the clamped permittivity along the field is largest for about the same light and field as r.", "The k-points, the basis and the real-space grids leave an error of up to about 12% of the largest entry of χ⁽²⁾ or of the Raman tensors. That is the program's own bound, whose part from the k-points was 2 to 25 times the true error in our tests."]}, "run_times": {"this_property": ["r²SCAN DFPT Raman tensors and χ⁽²⁾ with their ground state (10 atoms, 3×3×3 k-mesh, 4×4×4 k-mesh for the field's response in a reduced basis): 6.6 min on 16 vCPUs (AMD EPYC).", "r²SCAN+rVV10 finite-difference Γ-point phonons with their ground state (10 atoms, 75 k-points): 2.0 min on 16 vCPUs (AMD EPYC).", "r²SCAN DFPT permittivity and Born charges with their ground state (10 atoms, 75 k-points, 144-point k-mesh for the field's response in a reduced basis): 2.1 min on 16 vCPUs (AMD EPYC).", "Together these used 2.9 vCPU-hours."]}}